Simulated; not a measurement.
{"formula": "Ba3H5I", "space_group": "Cmcm", "property": "Bader charges", "method": {"name": "r²SCAN, with Bader's analysis of the density", "program": "our DFT code", "known_error": "In our tests on over 100 crystals, our DFT code's and VASP's mean charges of an element differed by 0.01 e in the median, and by about 0.3 e at most, in perchlorates, where our DFT code's match a calculation with all the electrons."}, "notes": ["Sites are numbered by element in the order of the structure's list, and are given only where an element's atoms differ by 0.05 e or more.", "A Bader charge is not an oxidation state: in a salt it's usually smaller, and in an alloy it also counts how the atoms share the space.", "Our own script averages the atoms' charges, and gives any maximum of the density on a bond between two like atoms of a non-metal or metalloid to those atoms.", "The values leave out spin–orbit coupling.", "The remaining notes are on the crystal's structure and ground state.", "The gap in r²SCAN is typically 20 to 30% too narrow, by our tests."], "structure": {"cell": {"a": 4.371, "b": 14.121, "c": 12.807}, "sites": [["Ba", "4c", 0, 0.0897, 0.25], ["Ba", "8f", 0, 0.3762, 0.0351], ["H", "4a", 0, 0, 0], ["H", "8f", 0, 0.1911, 0.0648], ["H", "8f", 0, 0.4617, 0.6443], ["I", "4c", 0, 0.8138, 0.25]], "relaxed_in": "r²SCAN", "starting_structure": "a calculated one from the Alexandria database"}, "values": {"mean_charges_e": {"Ba": 1.44, "H": -0.71, "I": -0.77}, "charges_of_unlike_sites_e": {"Ba1": 1.48, "Ba2": 1.42}, "mean_basin_volumes_Å3": {"Ba": 27.5, "H": 13.3, "I": 48.6}}, "ground_state": {"method": "r²SCAN", "program": "our DFT code", "energy_above_hull_meV_per_atom": 11, "magnetic_order": "none"}, "run_times": {"this_property": ["Our DFT code, r²SCAN single point with Bader charges (18 atoms, 96 k-points): 15 s on 4 vCPUs (AMD EPYC)."]}}